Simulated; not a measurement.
{"material": "amorphous SiO₂/largely crystalline HfO₂ with an oxide layer of 50% Cs and 50% Te", "family": "dipole layers between amorphous silica and largely crystalline hafnia", "design": {"dopant": "Te", "codopant": "Cs", "share": 50}, "added_cations_1e14_per_cm2": {"Cs": 3.63, "Te": 3.63}, "method": "Learned potentials made this structure. NEP89 quenched the two films, and PET-MAD relaxed them, and then, with every mass set to 25 u, melted the middle of the stack at 5000 K, held it at 3200 K for 4.5 ps, cooled it to 1400 K in 9 ps and then to 100 K, and relaxed it. r²SCAN at 500 eV (PAW, Γ point, dipole correction) then relaxed it for up to 12 steps, towards 0.12 eV/Å. Atoms tagged 0 stayed where the potentials put them, and those tagged 2 moved as one body. The undoped stacks' and crystalline oxides' values were calculated beforehand in the DFT code, with the same PAW files. A threshold shift is the vacuum step of a blank, which is the same stack with a layer of HfO₂, less this stack's.", "check_against_measurements": "This method missed its check: for six elements, differences between mean shifts were 0.32 V off, where 0.25 was allowed and predicting no change gives 0.44. That supports a large change's direction, and not its size. The other quantities are unchecked. No measured shift was compared for Cs. No measured shift was compared for Te.", "limits": "There is no silicon channel, gate metal or fixed charge, and the layer was put at the interface by hand. The potentials have no explicit long-range electrostatics. PET-MAD's energies favour large dipoles more than r²SCAN's do, so it probably exaggerates differences between layers. The slab's free faces can set its gap. The melt's height is fixed by an assumed volume for each oxide, which the added thickness mostly repeats.", "note": "This is one small glass. Its step scatters from glass to glass by 0.6 to 1.2 V, depending on the layer, so only the mean of many is a prediction. A state's shares are as the DFT code divides it among the atoms, and another division would give other shares.", "zero_of_the_shifts": "The blank only adds HfO₂ to HfO₂, which should shift nothing, yet its vacuum step lies 0.26 ± 0.05 V from that of the stack with no layer, for an unknown cause. So the zero of these shifts is unsure by about that much, and those from the blank were mostly more negative than the measured ones.", "threshold_shift_of_all_cells_V": {"mean": -1.445, "standard_error": 0.093, "cells": 127, "mean_from_the_stack_with_no_layer": -1.183}, "r2SCAN": {"vacuum_step_hafnia_less_silica_eV": -0.25, "slab_gap_eV": 3.395, "highest_filled_state_shares": {"Si": 0.0, "O": 0.95, "Hf": 0.05, "Te": 0.0, "Cs": 0.0}, "lowest_empty_state_shares": {"Si": 0.0, "O": 0.48, "Hf": 0.09, "Te": 0.4, "Cs": 0.03}, "threshold_shift_V": -1.142, "largest_force_left_eV_per_angstrom": 0.088, "dopants": {"Cs": {"effective_coordination_number": 5.53, "oxygen_bond_angstrom": 3.139, "share_of_its_oxygens_on_Si": 0.45, "share_of_its_oxygens_on_Hf": 0.41}, "Te": {"effective_coordination_number": 3.23, "oxygen_bond_angstrom": 1.923, "share_of_its_oxygens_on_Si": 0.0, "share_of_its_oxygens_on_Hf": 0.75}}, "Si_O_Si_bridges": 47, "oxygens_on_one_Si": 2, "O_O_bonds": 0}, "structure_from_the_learned_potentials": {"cell_angstrom": [10.5, 10.5, 30.0], "elements": "Si O O O O O O O O O Si Si O Si O O O O O Si O O Si Si Si O O Si O O O O O Si Si Si Si O O O Si O Si O O Si O Si O O O O O O O Si Si O O Si O Si Si O O Si O O O O O Si Hf Hf O Hf Hf O O O Hf O Hf O O O O O O O O O O O Hf Hf O O O O O O O O O O O Hf O O O Hf O Hf Hf O Hf O O Hf O Hf Hf O O Hf O O Hf O O Hf Hf O Hf O O O Hf O Hf O O Hf Te Te O Cs O O O Cs O Te Cs O O O Te O Cs O", "tags": "010010000000111110100001100110100011110101010110101010110010011000011110111212122212222222211122112221121221121212111212122211122111212111121221111111111111111111", "positions_angstrom": [[1.001, 0.464, 6.074], [0.617, 0.087, 12.4], [0.733, 9.462, 5.448], [10.414, 1.648, 5.733], [2.89, 9.34, 12.075], [9.079, 9.995, 8.412], [3.467, 5.588, 7.287], [7.79, 6.24, 5.086], [2.524, 7.428, 5.461], [0.857, 7.606, 7.399], [3.625, 1.691, 6.538], [9.263, 5.832, 5.669], [9.372, 1.979, 12.183], [4.309, 9.77, 11.551], [6.611, 2.495, 12.163], [8.449, 4.391, 11.886], [6.842, 6.454, 11.475], [1.061, 4.887, 7.636], [0.368, 8.933, 9.793], [0.24, 6.236, 8.029], [2.949, 3.075, 7.025], [9.174, 3.035, 7.766], [0.988, 7.881, 5.797], [8.143, 5.651, 10.886], [2.522, 3.791, 11.131], [4.939, 6.402, 5.138], [7.831, 2.153, 5.708], [0.313, 1.406, 11.524], [0.565, 6.371, 9.601], [4.55, 7.909, 7.218], [5.13, 1.92, 9.932], [6.599, 3.22, 7.766], [0.977, 0.293, 7.68], [2.572, 4.368, 7.899], [8.109, 2.813, 11.586], [0.069, 10.287, 8.942], [0.139, 7.551, 10.628], [7.386, 8.966, 10.27], [10.41, 6.859, 5.076], [5.377, 8.572, 11.904], [3.802, 6.824, 6.253], [7.996, 2.421, 10.023], [9.294, 2.764, 6.142], [7.948, 4.905, 9.441], [5.089, 1.95, 5.87], [6.31, 7.836, 10.799], [2.744, 3.972, 9.484], [7.906, 3.385, 8.743], [1.478, 2.515, 11.481], [3.947, 0.714, 7.771], [4.788, 0.676, 12.228], [9.305, 6.053, 7.293], [0.036, 1.006, 9.988], [6.349, 5.993, 7.248], [2.072, 5.06, 11.909], [5.113, 2.136, 11.541], [7.565, 9.588, 8.742], [6.233, 4.165, 5.311], [0.768, 7.878, 12.069], [6.339, 5.727, 5.642], [6.504, 0.295, 8.516], [4.982, 0.608, 8.992], [1.434, 9.207, 12.825], [2.498, 0.951, 5.626], [7.126, 8.416, 7.723], [6.422, 2.822, 6.179], [9.533, 4.225, 5.417], [9.176, 6.892, 10.987], [5.531, 7.262, 9.512], [3.997, 3.257, 11.787], [4.386, 9.931, 9.941], [5.906, 7.376, 7.953], [2.002, 2.938, 20.693], [9.035, 2.978, 20.919], [3.697, 7.039, 16.737], [8.878, 7.047, 24.495], [5.264, 8.05, 20.768], [1.874, 8.301, 22.91], [3.647, 9.544, 21.254], [1.877, 0.327, 23.105], [3.626, 9.714, 23.394], [5.376, 8.302, 22.912], [7.201, 5.452, 18.532], [0.13, 5.897, 24.918], [3.626, 3.09, 24.865], [8.877, 5.575, 23.109], [0.127, 8.337, 24.867], [5.375, 3.051, 22.909], [7.122, 3.089, 24.865], [7.126, 8.34, 24.87], [3.628, 0.65, 24.919], [10.248, 3.436, 16.629], [3.626, 4.231, 21.189], [8.865, 9.53, 18.916], [3.627, 4.462, 23.394], [0.127, 9.712, 23.397], [0.511, 6.911, 20.575], [5.589, 8.372, 15.092], [0.127, 3.089, 24.863], [7.126, 0.65, 24.924], [1.877, 3.052, 22.909], [6.916, 9.591, 21.232], [0.084, 4.299, 21.203], [3.627, 5.9, 24.921], [1.349, 6.448, 17.971], [8.876, 8.302, 22.912], [5.378, 0.326, 23.105], [1.54, 2.724, 17.271], [2.327, 1.694, 15.744], [5.376, 5.576, 23.106], [1.474, 4.088, 19.014], [7.126, 9.712, 23.399], [2.714, 4.366, 16.637], [1.878, 7.047, 24.492], [5.222, 3.065, 20.792], [6.38, 6.675, 19.834], [8.915, 2.465, 17.717], [8.876, 0.325, 23.11], [5.314, 9.368, 19.223], [5.377, 1.797, 24.492], [3.518, 7.209, 20.234], [8.876, 1.798, 24.494], [5.376, 7.047, 24.495], [7.125, 5.901, 24.919], [2.557, 1.88, 18.838], [7.155, 10.347, 19.448], [6.35, 6.218, 16.875], [0.127, 0.65, 24.919], [1.878, 1.799, 24.492], [8.949, 6.356, 18.365], [0.253, 9.574, 21.318], [3.663, 0.236, 19.488], [7.125, 4.463, 23.394], [7.275, 3.608, 16.995], [0.128, 4.463, 23.393], [0.045, 1.243, 17.879], [7.137, 3.798, 21.25], [0.303, 1.778, 20.749], [10.421, 0.078, 19.644], [1.879, 5.577, 23.102], [10.498, 5.571, 19.325], [3.623, 8.341, 24.864], [8.876, 3.051, 22.91], [1.868, 8.272, 20.82], [3.045, 5.641, 18.021], [3.69, 0.392, 15.488], [8.482, 1.438, 19.735], [10.432, 8.505, 16.598], [8.914, 3.959, 19.117], [5.212, 1.485, 15.312], [5.6, 1.449, 19.404], [7.43, 10.421, 14.001], [7.242, 1.104, 17.411], [5.773, 2.438, 17.474], [0.22, 4.947, 14.033], [5.657, 3.951, 18.949], [3.972, 10.493, 17.318], [3.643, 1.682, 21.005], [5.452, 7.908, 16.858], [1.518, 8.987, 14.36], [4.088, 6.144, 13.635], [1.81, 9.704, 19.272]]}, "structure_after_r2SCAN": {"cell_angstrom": [10.5, 10.5, 30.0], "elements": "Si O O O O O O O O O Si Si O Si O O O O O Si O O Si Si Si O O Si O O O O O Si Si Si Si O O O Si O Si O O Si O Si O O O O O O O Si Si O O Si O Si Si O O Si O O O O O Si Hf Hf O Hf Hf O O O Hf O Hf O O O O O O O O O O O Hf Hf O O O O O O O O O O O Hf O O O Hf O Hf Hf O Hf O O Hf O Hf Hf O O Hf O O Hf O O Hf Hf O Hf O O O Hf O Hf O O Hf Te Te O Cs O O O Cs O Te Cs O O O Te O Cs O", "tags": "010010000000111110100001100110100011110101010110101010110010011000011110111212122212222222211122112221121221121212111212122211122111212111121221111111111111111111", "positions_angstrom": [[1.001, 0.464, 6.074], [0.675, 0.124, 12.403], [0.733, 9.462, 5.448], [10.414, 1.648, 5.733], [2.899, 9.332, 12.081], [9.079, 9.995, 8.412], [3.467, 5.588, 7.287], [7.79, 6.24, 5.086], [2.524, 7.428, 5.461], [0.857, 7.606, 7.399], [3.625, 1.691, 6.538], [9.263, 5.832, 5.669], [9.392, 1.976, 12.164], [4.322, 9.747, 11.561], [6.628, 2.499, 12.151], [8.472, 4.392, 11.876], [6.856, 6.442, 11.475], [1.061, 4.887, 7.636], [0.382, 8.935, 9.762], [0.24, 6.236, 8.029], [2.949, 3.075, 7.025], [9.174, 3.035, 7.766], [0.988, 7.881, 5.797], [8.155, 5.645, 10.878], [2.559, 3.821, 11.145], [4.939, 6.402, 5.138], [7.831, 2.153, 5.708], [0.346, 1.433, 11.524], [0.578, 6.372, 9.594], [4.55, 7.909, 7.218], [5.131, 1.91, 9.931], [6.599, 3.22, 7.766], [0.977, 0.293, 7.68], [2.572, 4.368, 7.899], [8.132, 2.815, 11.581], [0.068, 10.298, 8.944], [0.138, 7.563, 10.603], [7.385, 8.962, 10.266], [10.41, 6.859, 5.076], [5.378, 8.542, 11.903], [3.802, 6.824, 6.253], [8.005, 2.42, 10.018], [9.294, 2.764, 6.142], [7.95, 4.904, 9.43], [5.089, 1.95, 5.87], [6.317, 7.825, 10.802], [2.759, 3.999, 9.486], [7.906, 3.385, 8.743], [1.493, 2.558, 11.456], [3.947, 0.714, 7.771], [4.814, 0.658, 12.219], [9.305, 6.053, 7.293], [0.064, 1.01, 9.991], [6.349, 5.993, 7.248], [2.18, 5.1, 11.949], [5.131, 2.118, 11.541], [7.565, 9.588, 8.742], [6.233, 4.165, 5.311], [0.744, 7.91, 12.04], [6.339, 5.727, 5.642], [6.504, 0.295, 8.516], [4.979, 0.595, 8.999], [1.439, 9.209, 12.815], [2.498, 0.951, 5.626], [7.126, 8.416, 7.723], [6.422, 2.822, 6.179], [9.533, 4.225, 5.417], [9.177, 6.895, 10.95], [5.546, 7.247, 9.51], [4.021, 3.243, 11.79], [4.388, 9.917, 9.946], [5.906, 7.376, 7.953], [2.11, 3.241, 20.763], [9.142, 3.301, 20.997], [3.786, 7.285, 16.791], [8.986, 7.356, 24.569], [5.359, 8.386, 20.833], [1.983, 8.61, 22.984], [3.754, 9.865, 21.312], [1.986, 0.635, 23.179], [3.735, 10.022, 23.468], [5.485, 8.61, 22.986], [7.32, 5.789, 18.605], [0.238, 6.206, 24.992], [3.735, 3.399, 24.939], [8.986, 5.883, 23.183], [0.236, 8.646, 24.941], [5.484, 3.36, 22.983], [7.231, 3.398, 24.938], [7.235, 8.648, 24.944], [3.737, 0.959, 24.993], [10.341, 3.75, 16.675], [3.733, 4.544, 21.249], [8.962, 9.844, 18.983], [3.736, 4.771, 23.468], [0.236, 10.021, 23.471], [0.646, 7.227, 20.626], [5.606, 8.55, 15.075], [0.236, 3.398, 24.937], [7.234, 0.959, 24.997], [1.986, 3.361, 22.983], [7.018, 9.927, 21.291], [0.185, 4.623, 21.271], [3.736, 6.208, 24.995], [1.444, 6.716, 18.008], [8.985, 8.61, 22.986], [5.487, 0.635, 23.179], [1.63, 3.024, 17.333], [2.373, 1.976, 15.806], [5.484, 5.885, 23.18], [1.561, 4.384, 19.079], [7.235, 10.021, 23.473], [2.858, 4.644, 16.723], [1.987, 7.355, 24.566], [5.316, 3.392, 20.878], [6.46, 7.017, 19.866], [9.022, 2.797, 17.778], [8.984, 0.634, 23.184], [5.418, 9.697, 19.275], [5.486, 2.106, 24.566], [3.622, 7.542, 20.277], [8.985, 2.106, 24.568], [5.485, 7.356, 24.569], [7.234, 6.209, 24.993], [2.662, 2.197, 18.896], [7.264, 10.659, 19.508], [6.473, 6.552, 16.934], [0.236, 0.958, 24.993], [1.987, 2.108, 24.566], [9.057, 6.686, 18.439], [0.361, 9.89, 21.385], [3.746, 0.532, 19.518], [7.234, 4.772, 23.468], [7.367, 3.962, 17.117], [0.236, 4.772, 23.467], [0.147, 1.578, 17.973], [7.238, 4.135, 21.306], [0.41, 2.102, 20.826], [10.51, 0.4, 19.734], [1.988, 5.886, 23.176], [10.606, 5.884, 19.4], [3.732, 8.649, 24.938], [8.985, 3.36, 22.984], [1.978, 8.6, 20.903], [3.141, 5.93, 18.095], [3.698, 0.642, 15.54], [8.578, 1.746, 19.83], [10.58, 8.865, 16.713], [9.026, 4.276, 19.187], [5.186, 1.678, 15.221], [5.712, 1.805, 19.409], [7.446, 10.645, 14.163], [7.358, 1.452, 17.454], [5.878, 2.79, 17.597], [0.453, 5.575, 14.179], [5.718, 4.275, 18.997], [4.041, 10.79, 17.366], [3.764, 1.992, 21.048], [5.506, 8.188, 16.857], [1.455, 8.924, 14.34], [4.428, 5.869, 13.79], [1.903, 10.026, 19.337]]}, "run_times": ["melt and quench of 2 cells with the learned potential PET-MAD, 64 runs (162 atoms): 2,031 to 5,428 s each on 4 vCPUs (AMD EPYC, Intel Xeon).", "r²SCAN relaxation, 127 runs (162 atoms): 138 to 1,164 s each on 16 vCPUs (AMD EPYC, Intel Xeon).", "HSE06 single point, 4 runs (162 atoms): 661 to 1,314 s each on 16 vCPUs (AMD EPYC, Intel Xeon)."]}